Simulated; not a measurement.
{"series": "On LaF₃(0001), one La atom takes one NMe₂ after another", "what_changes": "their number", "about": "These values are gathered from the members' own records, and the series may have further members that aren't given here. A pair of members is compared in the methods that have both. The methods disagree on it if two put it in opposite orders, each by more than any stated margin, and it's otherwise too close to tell if one is within that margin. Signs are counted likewise. A percentage is null where the mean size is within the margin. Agreement between methods doesn't show that they're right.", "quantities": [{"quantity": "the energy to take up the last ligand from its acid, in eV", "methods_and_checks": ["A model of a step in thermal atomic layer etching. Materials and reagents are varied systematically, so this pair needn't be a known or workable etch. Each value is the energy of its equation's right side less the left, so a large positive one is a very unfavourable step. What isn't in square brackets is a gas. Each gas is the one written molecule, though some would condense or form dimers, as those of Al and Ga do strongly. Plane-wave PAW DFT, with no zero-point terms. Learned potentials proposed the structures, r²SCAN+rVV10 converged them, and any other method is a single point on those. RPBE has no dispersion term, so can put a state that dispersion binds, as it does a large adsorbed molecule, far too high. This sort missed our check against the temperatures at which chlorosilanes and TiCl₄ begin to etch fluoride powders, which tests only an order. Over 17 cases, the energy of an atom's whole removal from one flat face in r²SCAN+rVV10 put 28 of 38 like pairs (74%) in the measured order, where the mark was 75% and chance gives 50%. Those cases rest on seven slabs, and no other ligand or sort of surface was tested. With two or more ligands on the atom, one search alone can miss a far lower form. "], "members": [{"member": "1", "note": "[surface] + HNMe₂ → [La with 1 NMe₂] + HF. NMe₂ is dimethylamide.", "r²SCAN+rVV10": 1.81, "HSE06-D3(BJ)": 1.67, "rev-vdW-DF2": 1.74, "RPBE": 2.24, "ωB97M-V": 1.75}, {"member": "2", "note": "[La with 1 NMe₂] + HNMe₂ → [La with 2 NMe₂] + HF. NMe₂ is dimethylamide. By a learned potential, the surface with 2 NMe₂ on its La atom and 2 F fewer is metastable by about 0.5 eV.", "r²SCAN+rVV10": 1.74, "HSE06-D3(BJ)": 1.61, "rev-vdW-DF2": 1.71, "RPBE": 2.36, "ωB97M-V": 1.75}, {"member": "3", "note": "[La with 2 NMe₂] + HNMe₂ → [La with 3 NMe₂] + HF. NMe₂ is dimethylamide. By a learned potential, the surface with 2 NMe₂ on its La atom and 2 F fewer is metastable by about 0.5 eV.", "r²SCAN+rVV10": 2.18, "HSE06-D3(BJ)": 2.06, "rev-vdW-DF2": 2.16, "RPBE": 2.91, "ωB97M-V": 2.16}], "agreement": {"margin": 0.03, "all methods but RPBE": {"on_each_member's_sign": {"agree": 3, "disagree": 0}, "on_each_pair's_order": {"agree": 2, "disagree": 0, "too_close_to_tell": 1}}, "all methods": {"on_each_member's_sign": {"agree": 3, "disagree": 0}, "on_each_pair's_order": {"agree": 2, "disagree": 1}}, "HSE06-D3(BJ) against r²SCAN+rVV10": {"on_each_member's_sign": {"agree": 3, "disagree": 0}, "on_each_pair's_order": {"agree": 3, "disagree": 0}, "mean_difference": -0.13, "mean_absolute_difference_as_percent_of_the_mean_size": 6.8, "mean_absolute_difference_in_changes_between_members_as_percent_of_their_mean_size": 4.5}, "rev-vdW-DF2 against r²SCAN+rVV10": {"on_each_member's_sign": {"agree": 3, "disagree": 0}, "on_each_pair's_order": {"agree": 2, "disagree": 0, "too_close_to_tell": 1}, "mean_difference": -0.04, "mean_absolute_difference_as_percent_of_the_mean_size": 2.1, "mean_absolute_difference_in_changes_between_members_as_percent_of_their_mean_size": 11.4}, "ωB97M-V against r²SCAN+rVV10": {"on_each_member's_sign": {"agree": 3, "disagree": 0}, "on_each_pair's_order": {"agree": 2, "disagree": 0, "too_close_to_tell": 1}, "mean_difference": -0.0233, "mean_absolute_difference_as_percent_of_the_mean_size": 1.6, "mean_absolute_difference_in_changes_between_members_as_percent_of_their_mean_size": 15.9}, "RPBE against r²SCAN+rVV10": {"on_each_member's_sign": {"agree": 3, "disagree": 0}, "on_each_pair's_order": {"agree": 2, "disagree": 1}, "mean_difference": 0.593, "mean_absolute_difference_as_percent_of_the_mean_size": 31.1, "mean_absolute_difference_in_changes_between_members_as_percent_of_their_mean_size": 68.2}}}, {"quantity": "the energy for the atom to leave with its ligands, in eV", "methods_and_checks": ["A model of a step in thermal atomic layer etching. Materials and reagents are varied systematically, so this pair needn't be a known or workable etch. Each value is the energy of its equation's right side less the left, so a large positive one is a very unfavourable step. What isn't in square brackets is a gas. Each gas is the one written molecule, though some would condense or form dimers, as those of Al and Ga do strongly. Plane-wave PAW DFT, with no zero-point terms. Learned potentials proposed the structures, r²SCAN+rVV10 converged them, and any other method is a single point on those. RPBE has no dispersion term, so can put a state that dispersion binds, as it does a large adsorbed molecule, far too high. This sort missed our check against the temperatures at which chlorosilanes and TiCl₄ begin to etch fluoride powders, which tests only an order. Over 17 cases, the energy of an atom's whole removal from one flat face in r²SCAN+rVV10 put 28 of 38 like pairs (74%) in the measured order, where the mark was 75% and chance gives 50%. Those cases rest on seven slabs, and no other ligand or sort of surface was tested. With two or more ligands on the atom, one search alone can miss a far lower form. "], "members": [{"member": "1", "note": "[La with 1 NMe₂] → [vacancy] + LaF₂(NMe₂).", "r²SCAN+rVV10": 5.99, "HSE06-D3(BJ)": 5.63, "rev-vdW-DF2": 5.03, "RPBE": 2.33, "ωB97M-V": 6.28}, {"member": "2", "note": "[La with 2 NMe₂] → [vacancy] + LaF(NMe₂)₂. By a learned potential, the surface with 2 NMe₂ on its La atom and 2 F fewer is metastable by about 0.5 eV.", "r²SCAN+rVV10": 5.78, "HSE06-D3(BJ)": 5.48, "rev-vdW-DF2": 4.83, "RPBE": 1.57, "ωB97M-V": 6.08}, {"member": "3", "note": "[La with 3 NMe₂] → [vacancy] + La(NMe₂)₃. By a learned potential, the surface with 3 NMe₂ on its La atom and 3 F fewer is metastable by about 0.4 eV.", "r²SCAN+rVV10": 5.14, "HSE06-D3(BJ)": 4.88, "rev-vdW-DF2": 4.17, "RPBE": 0.31, "ωB97M-V": 5.47}], "agreement": {"margin": 0.03, "all methods but RPBE": {"on_each_member's_sign": {"agree": 3, "disagree": 0}, "on_each_pair's_order": {"agree": 3, "disagree": 0}}, "all methods": {"on_each_member's_sign": {"agree": 3, "disagree": 0}, "on_each_pair's_order": {"agree": 3, "disagree": 0}}, "HSE06-D3(BJ) against r²SCAN+rVV10": {"on_each_member's_sign": {"agree": 3, "disagree": 0}, "on_each_pair's_order": {"agree": 3, "disagree": 0}, "mean_difference": -0.307, "mean_absolute_difference_as_percent_of_the_mean_size": 5.4, "mean_absolute_difference_in_changes_between_members_as_percent_of_their_mean_size": 11.8}, "rev-vdW-DF2 against r²SCAN+rVV10": {"on_each_member's_sign": {"agree": 3, "disagree": 0}, "on_each_pair's_order": {"agree": 3, "disagree": 0}, "mean_difference": -0.96, "mean_absolute_difference_as_percent_of_the_mean_size": 17.0, "mean_absolute_difference_in_changes_between_members_as_percent_of_their_mean_size": 2.4}, "ωB97M-V against r²SCAN+rVV10": {"on_each_member's_sign": {"agree": 3, "disagree": 0}, "on_each_pair's_order": {"agree": 3, "disagree": 0}, "mean_difference": 0.307, "mean_absolute_difference_as_percent_of_the_mean_size": 5.4, "mean_absolute_difference_in_changes_between_members_as_percent_of_their_mean_size": 4.7}, "RPBE against r²SCAN+rVV10": {"on_each_member's_sign": {"agree": 3, "disagree": 0}, "on_each_pair's_order": {"agree": 3, "disagree": 0}, "mean_difference": -4.23, "mean_absolute_difference_as_percent_of_the_mean_size": 75.1, "mean_absolute_difference_in_changes_between_members_as_percent_of_their_mean_size": 137.6}}}, {"quantity": "the energy of the whole removal from this site, in eV", "methods_and_checks": ["A model of a step in thermal atomic layer etching. Materials and reagents are varied systematically, so this pair needn't be a known or workable etch. Each value is the energy of its equation's right side less the left, so a large positive one is a very unfavourable step. What isn't in square brackets is a gas. Each gas is the one written molecule, though some would condense or form dimers, as those of Al and Ga do strongly. Plane-wave PAW DFT, with no zero-point terms. Learned potentials proposed the structures, r²SCAN+rVV10 converged them, and any other method is a single point on those. RPBE has no dispersion term, so can put a state that dispersion binds, as it does a large adsorbed molecule, far too high. This sort missed our check against the temperatures at which chlorosilanes and TiCl₄ begin to etch fluoride powders, which tests only an order. Over 17 cases, the energy of an atom's whole removal from one flat face in r²SCAN+rVV10 put 28 of 38 like pairs (74%) in the measured order, where the mark was 75% and chance gives 50%. Those cases rest on seven slabs, and no other ligand or sort of surface was tested. With two or more ligands on the atom, one search alone can miss a far lower form. "], "members": [{"member": "1", "note": "[surface] + HNMe₂ → [vacancy] + LaF₂(NMe₂) + HF.", "r²SCAN+rVV10": 7.8, "HSE06-D3(BJ)": 7.3, "rev-vdW-DF2": 6.77, "RPBE": 4.57, "ωB97M-V": 8.03}, {"member": "2", "note": "[surface] + 2 HNMe₂ → [vacancy] + LaF(NMe₂)₂ + 2 HF.", "r²SCAN+rVV10": 9.34, "HSE06-D3(BJ)": 8.76, "rev-vdW-DF2": 8.27, "RPBE": 6.17, "ωB97M-V": 9.59}, {"member": "3", "note": "[surface] + 3 HNMe₂ → [vacancy] + La(NMe₂)₃ + 3 HF.", "r²SCAN+rVV10": 10.87, "HSE06-D3(BJ)": 10.22, "rev-vdW-DF2": 9.77, "RPBE": 7.82, "ωB97M-V": 11.14}], "agreement": {"margin": 0.03, "all methods but RPBE": {"on_each_member's_sign": {"agree": 3, "disagree": 0}, "on_each_pair's_order": {"agree": 3, "disagree": 0}}, "all methods": {"on_each_member's_sign": {"agree": 3, "disagree": 0}, "on_each_pair's_order": {"agree": 3, "disagree": 0}}, "HSE06-D3(BJ) against r²SCAN+rVV10": {"on_each_member's_sign": {"agree": 3, "disagree": 0}, "on_each_pair's_order": {"agree": 3, "disagree": 0}, "mean_difference": -0.577, "mean_absolute_difference_as_percent_of_the_mean_size": 6.2, "mean_absolute_difference_in_changes_between_members_as_percent_of_their_mean_size": 4.9}, "rev-vdW-DF2 against r²SCAN+rVV10": {"on_each_member's_sign": {"agree": 3, "disagree": 0}, "on_each_pair's_order": {"agree": 3, "disagree": 0}, "mean_difference": -1.07, "mean_absolute_difference_as_percent_of_the_mean_size": 11.4, "mean_absolute_difference_in_changes_between_members_as_percent_of_their_mean_size": 2.3}, "ωB97M-V against r²SCAN+rVV10": {"on_each_member's_sign": {"agree": 3, "disagree": 0}, "on_each_pair's_order": {"agree": 3, "disagree": 0}, "mean_difference": 0.25, "mean_absolute_difference_as_percent_of_the_mean_size": 2.7, "mean_absolute_difference_in_changes_between_members_as_percent_of_their_mean_size": 1.3}, "RPBE against r²SCAN+rVV10": {"on_each_member's_sign": {"agree": 3, "disagree": 0}, "on_each_pair's_order": {"agree": 3, "disagree": 0}, "mean_difference": -3.15, "mean_absolute_difference_as_percent_of_the_mean_size": 33.7, "mean_absolute_difference_in_changes_between_members_as_percent_of_their_mean_size": 5.9}}}, {"quantity": "the energy of the whole removal from the bulk crystal, in eV", "methods_and_checks": ["A model of a step in thermal atomic layer etching. Materials and reagents are varied systematically, so this pair needn't be a known or workable etch. Each value is the energy of its equation's right side less the left, so a large positive one is a very unfavourable step. What isn't in square brackets is a gas. Each gas is the one written molecule, though some would condense or form dimers, as those of Al and Ga do strongly. Plane-wave PAW DFT, with no zero-point terms. Learned potentials proposed the structures, r²SCAN+rVV10 converged them, and any other method is a single point on those. RPBE has no dispersion term, so can put a state that dispersion binds, as it does a large adsorbed molecule, far too high. This sort missed our check against the temperatures at which chlorosilanes and TiCl₄ begin to etch fluoride powders, which tests only an order. Over 17 cases, the energy of an atom's whole removal from one flat face in r²SCAN+rVV10 put 28 of 38 like pairs (74%) in the measured order, where the mark was 75% and chance gives 50%. Those cases rest on seven slabs, and no other ligand or sort of surface was tested. With two or more ligands on the atom, one search alone can miss a far lower form. "], "members": [{"member": "1", "note": "[La's share of the crystal] + HNMe₂ → LaF₂(NMe₂) + HF.", "r²SCAN+rVV10": 6.07, "HSE06-D3(BJ)": 5.83, "rev-vdW-DF2": 5.38, "RPBE": 3.91, "ωB97M-V": 6.27}, {"member": "2", "note": "[La's share of the crystal] + 2 HNMe₂ → LaF(NMe₂)₂ + 2 HF.", "r²SCAN+rVV10": 7.6, "HSE06-D3(BJ)": 7.29, "rev-vdW-DF2": 6.88, "RPBE": 5.51, "ωB97M-V": 7.82}, {"member": "3", "note": "[La's share of the crystal] + 3 HNMe₂ → La(NMe₂)₃ + 3 HF.", "r²SCAN+rVV10": 9.14, "HSE06-D3(BJ)": 8.76, "rev-vdW-DF2": 8.38, "RPBE": 7.15, "ωB97M-V": 9.37}], "agreement": {"margin": 0.03, "all methods but RPBE": {"on_each_member's_sign": {"agree": 3, "disagree": 0}, "on_each_pair's_order": {"agree": 3, "disagree": 0}}, "all methods": {"on_each_member's_sign": {"agree": 3, "disagree": 0}, "on_each_pair's_order": {"agree": 3, "disagree": 0}}, "HSE06-D3(BJ) against r²SCAN+rVV10": {"on_each_member's_sign": {"agree": 3, "disagree": 0}, "on_each_pair's_order": {"agree": 3, "disagree": 0}, "mean_difference": -0.31, "mean_absolute_difference_as_percent_of_the_mean_size": 4.1, "mean_absolute_difference_in_changes_between_members_as_percent_of_their_mean_size": 4.6}, "rev-vdW-DF2 against r²SCAN+rVV10": {"on_each_member's_sign": {"agree": 3, "disagree": 0}, "on_each_pair's_order": {"agree": 3, "disagree": 0}, "mean_difference": -0.723, "mean_absolute_difference_as_percent_of_the_mean_size": 9.5, "mean_absolute_difference_in_changes_between_members_as_percent_of_their_mean_size": 2.3}, "ωB97M-V against r²SCAN+rVV10": {"on_each_member's_sign": {"agree": 3, "disagree": 0}, "on_each_pair's_order": {"agree": 3, "disagree": 0}, "mean_difference": 0.217, "mean_absolute_difference_as_percent_of_the_mean_size": 2.8, "mean_absolute_difference_in_changes_between_members_as_percent_of_their_mean_size": 1.0}, "RPBE against r²SCAN+rVV10": {"on_each_member's_sign": {"agree": 3, "disagree": 0}, "on_each_pair's_order": {"agree": 3, "disagree": 0}, "mean_difference": -2.08, "mean_absolute_difference_as_percent_of_the_mean_size": 27.4, "mean_absolute_difference_in_changes_between_members_as_percent_of_their_mean_size": 5.5}}}, {"quantity": "the energy to take up the last ligand from another reagent, in eV", "methods_and_checks": ["A model of a step in thermal atomic layer etching. Materials and reagents are varied systematically, so this pair needn't be a known or workable etch. Each value is the energy of its equation's right side less the left, so a large positive one is a very unfavourable step. What isn't in square brackets is a gas. Each gas is the one written molecule, though some would condense or form dimers, as those of Al and Ga do strongly. Plane-wave PAW DFT, with no zero-point terms. Learned potentials proposed the structures, r²SCAN+rVV10 converged them, and any other method is a single point on those. RPBE has no dispersion term, so can put a state that dispersion binds, as it does a large adsorbed molecule, far too high. This sort missed our check against the temperatures at which chlorosilanes and TiCl₄ begin to etch fluoride powders, which tests only an order. Over 17 cases, the energy of an atom's whole removal from one flat face in r²SCAN+rVV10 put 28 of 38 like pairs (74%) in the measured order, where the mark was 75% and chance gives 50%. Those cases rest on seven slabs, and no other ligand or sort of surface was tested. With two or more ligands on the atom, one search alone can miss a far lower form. "], "members": [{"member": "1", "note": "[surface] + Ga(NMe₂)₃ → [La with 1 NMe₂] + GaF(NMe₂)₂.", "r²SCAN+rVV10": 1.08, "HSE06-D3(BJ)": 0.99, "rev-vdW-DF2": 1.05, "RPBE": 1.33, "ωB97M-V": 1.05}, {"member": "2", "note": "[La with 1 NMe₂] + Ga(NMe₂)₃ → [La with 2 NMe₂] + GaF(NMe₂)₂. By a learned potential, the surface with 2 NMe₂ on its La atom and 2 F fewer is metastable by about 0.5 eV.", "r²SCAN+rVV10": 1.01, "HSE06-D3(BJ)": 0.93, "rev-vdW-DF2": 1.02, "RPBE": 1.45, "ωB97M-V": 1.05}, {"member": "3", "note": "[La with 2 NMe₂] + Ga(NMe₂)₃ → [La with 3 NMe₂] + GaF(NMe₂)₂. By a learned potential, the surface with 2 NMe₂ on its La atom and 2 F fewer is metastable by about 0.5 eV.", "r²SCAN+rVV10": 1.44, "HSE06-D3(BJ)": 1.37, "rev-vdW-DF2": 1.46, "RPBE": 2.0, "ωB97M-V": 1.47}], "agreement": {"margin": 0.03, "all methods but RPBE": {"on_each_member's_sign": {"agree": 3, "disagree": 0}, "on_each_pair's_order": {"agree": 2, "disagree": 0, "too_close_to_tell": 1}}, "all methods": {"on_each_member's_sign": {"agree": 3, "disagree": 0}, "on_each_pair's_order": {"agree": 2, "disagree": 1}}, "HSE06-D3(BJ) against r²SCAN+rVV10": {"on_each_member's_sign": {"agree": 3, "disagree": 0}, "on_each_pair's_order": {"agree": 3, "disagree": 0}, "mean_difference": -0.08, "mean_absolute_difference_as_percent_of_the_mean_size": 6.8, "mean_absolute_difference_in_changes_between_members_as_percent_of_their_mean_size": 4.7}, "rev-vdW-DF2 against r²SCAN+rVV10": {"on_each_member's_sign": {"agree": 3, "disagree": 0}, "on_each_pair's_order": {"agree": 2, "disagree": 0, "too_close_to_tell": 1}, "mean_difference": 0.0, "mean_absolute_difference_as_percent_of_the_mean_size": 1.7, "mean_absolute_difference_in_changes_between_members_as_percent_of_their_mean_size": 11.6}, "ωB97M-V against r²SCAN+rVV10": {"on_each_member's_sign": {"agree": 3, "disagree": 0}, "on_each_pair's_order": {"agree": 2, "disagree": 0, "too_close_to_tell": 1}, "mean_difference": 0.0133, "mean_absolute_difference_as_percent_of_the_mean_size": 2.8, "mean_absolute_difference_in_changes_between_members_as_percent_of_their_mean_size": 16.3}, "RPBE against r²SCAN+rVV10": {"on_each_member's_sign": {"agree": 3, "disagree": 0}, "on_each_pair's_order": {"agree": 2, "disagree": 1}, "mean_difference": 0.417, "mean_absolute_difference_as_percent_of_the_mean_size": 35.4, "mean_absolute_difference_in_changes_between_members_as_percent_of_their_mean_size": 72.1}}}, {"quantity": "the energy of the whole removal from this site by that reagent, in eV", "methods_and_checks": ["A model of a step in thermal atomic layer etching. Materials and reagents are varied systematically, so this pair needn't be a known or workable etch. Each value is the energy of its equation's right side less the left, so a large positive one is a very unfavourable step. What isn't in square brackets is a gas. Each gas is the one written molecule, though some would condense or form dimers, as those of Al and Ga do strongly. Plane-wave PAW DFT, with no zero-point terms. Learned potentials proposed the structures, r²SCAN+rVV10 converged them, and any other method is a single point on those. RPBE has no dispersion term, so can put a state that dispersion binds, as it does a large adsorbed molecule, far too high. This sort missed our check against the temperatures at which chlorosilanes and TiCl₄ begin to etch fluoride powders, which tests only an order. Over 17 cases, the energy of an atom's whole removal from one flat face in r²SCAN+rVV10 put 28 of 38 like pairs (74%) in the measured order, where the mark was 75% and chance gives 50%. Those cases rest on seven slabs, and no other ligand or sort of surface was tested. With two or more ligands on the atom, one search alone can miss a far lower form. "], "members": [{"member": "1", "note": "[surface] + Ga(NMe₂)₃ → [vacancy] + LaF₂(NMe₂) + GaF(NMe₂)₂.", "r²SCAN+rVV10": 7.07, "HSE06-D3(BJ)": 6.62, "rev-vdW-DF2": 6.08, "RPBE": 3.66, "ωB97M-V": 7.34}, {"member": "2", "note": "[surface] + 2 Ga(NMe₂)₃ → [vacancy] + LaF(NMe₂)₂ + 2 GaF(NMe₂)₂.", "r²SCAN+rVV10": 7.87, "HSE06-D3(BJ)": 7.39, "rev-vdW-DF2": 6.89, "RPBE": 4.35, "ωB97M-V": 8.19}, {"member": "3", "note": "[surface] + 3 Ga(NMe₂)₃ → [vacancy] + La(NMe₂)₃ + 3 GaF(NMe₂)₂.", "r²SCAN+rVV10": 8.67, "HSE06-D3(BJ)": 8.17, "rev-vdW-DF2": 7.7, "RPBE": 5.08, "ωB97M-V": 9.05}], "agreement": {"margin": 0.03, "all methods but RPBE": {"on_each_member's_sign": {"agree": 3, "disagree": 0}, "on_each_pair's_order": {"agree": 3, "disagree": 0}}, "all methods": {"on_each_member's_sign": {"agree": 3, "disagree": 0}, "on_each_pair's_order": {"agree": 3, "disagree": 0}}, "HSE06-D3(BJ) against r²SCAN+rVV10": {"on_each_member's_sign": {"agree": 3, "disagree": 0}, "on_each_pair's_order": {"agree": 3, "disagree": 0}, "mean_difference": -0.477, "mean_absolute_difference_as_percent_of_the_mean_size": 6.1, "mean_absolute_difference_in_changes_between_members_as_percent_of_their_mean_size": 3.1}, "rev-vdW-DF2 against r²SCAN+rVV10": {"on_each_member's_sign": {"agree": 3, "disagree": 0}, "on_each_pair's_order": {"agree": 3, "disagree": 0}, "mean_difference": -0.98, "mean_absolute_difference_as_percent_of_the_mean_size": 12.5, "mean_absolute_difference_in_changes_between_members_as_percent_of_their_mean_size": 1.3}, "ωB97M-V against r²SCAN+rVV10": {"on_each_member's_sign": {"agree": 3, "disagree": 0}, "on_each_pair's_order": {"agree": 3, "disagree": 0}, "mean_difference": 0.323, "mean_absolute_difference_as_percent_of_the_mean_size": 4.1, "mean_absolute_difference_in_changes_between_members_as_percent_of_their_mean_size": 6.9}, "RPBE against r²SCAN+rVV10": {"on_each_member's_sign": {"agree": 3, "disagree": 0}, "on_each_pair's_order": {"agree": 3, "disagree": 0}, "mean_difference": -3.51, "mean_absolute_difference_as_percent_of_the_mean_size": 44.6, "mean_absolute_difference_in_changes_between_members_as_percent_of_their_mean_size": 11.2}}}]}